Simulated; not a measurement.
{"series": "XPS lines: the N vacancy in a stack of Si₄O₅N₂ on Si(001), by its depth at interface 1, Si(001) under Si₄O₅N₂", "what_changes": "its depth. The atom with the hole differs too, as each member says", "about": "These values are gathered from the members' own records, and the series may have further members that aren't given here. A pair of members is compared in the methods that have both. The methods disagree on it if two put it in opposite orders, each by more than any stated margin, and it's otherwise too close to tell if one is within that margin. Signs are counted likewise. A percentage is null where the mean size is within the margin. Agreement between methods doesn't show that they're right.", "quantities": [{"quantity": "the change that the defect makes in an atom's O 1s binding energy, in eV, with the defect in charge +1", "methods_and_checks": ["XPS binding energies by ΔSCF in VASP 6.6.1, with plane waves to 420 eV and PAW potentials, in the screened hybrid HSE06, the meta-GGA r²SCAN and the GGA PBEsol, each self-consistent. A binding energy is the total energy with one core electron taken from one atom, less the ground state's, with the atoms held. The valence electrons relax about the hole. The hole is spherical and has no spin, and the other core electrons are frozen, so there are no multiplets, spin–orbit splittings, satellites or widths. The structures were relaxed beforehand in our DFT code's HSE06. The runs have the one k-point (¼, ¼, ¼). The electron leaves the cell, and the hole's periodic images are removed by this study's own solution of Komsa and Pasquarello's model, with the layers' calculated optical permittivities. That leaves a lone hole at its nearest interface, with the thick layer on each side going on for ever, and with any layer of under 8.5 Å between them as it is. No layer has free carriers. The defect has the lowest form that a search found near its site, from starts that were built by rule or proposed by learned potentials. It's named as it was built, and its bonds show what it became. Only a few of the added and near atoms have a hole. Most near ones were picked for a bond to an added atom or for the largest change of their potential in our DFT code, so they aren't typical. Each charge has the spin that a search for lower electronic states found in our DFT code, and keeps it with the hole. Of the charges that stayed at the defect, those given are up to three that HSE06 has lowest as the Fermi level crosses the gap of Si, with the one at its top, and the neutral one of a bare O vacancy. None under −4 was tried, and those over +4 only for some impurities and added protons. The defect's own images are removed by that model too, with static permittivities, and its cell is lined up with the clean stack at the far atoms. Each binding energy is calculated as a difference from the same line in a gas, and put on an absolute scale by the measured O 1s at 539.9 eV in H₂O (as given in Huang, J. Chem. Theory Comput., 20, 7990, 2024). A shift uses no measured value. The valence edge of Si is its bulk's, at the layer's middle in the clean stack, in each functional's own bands, and a crystal's includes spin–orbit coupling. Its distance from this cell's last filled level is our DFT code's, with r²SCAN's for PBEsol. A measurement from the Fermi level is higher by that level's height over the edge. Against measurements, this study's HSE06 values (r²SCAN's at metals) were off on average by 0.32 eV (28.4%) in 55 shifts of atoms at interfaces or defects (with the right sign in 50 of the 51 of 0.3 eV or more), 0.33 eV (12.1%) in 16 shifts between layers (with the right sign in 16 of the 16 of 0.3 eV or more) and 0.42 eV (42% of a typical shift of 1 eV) in 38 lines counted from another element's or from a metal's Fermi level. Our marks are 25% with nine right signs in ten for each of the first two groups, and 0.5 eV for the third. By those, the first misses. Without GeO₂'s values, whose miss led us to change Ge's PAW file, the first group was 0.29 eV (26.6%) off, and the first misses. 49 more measured values have no calculated one. A measured peak's assignment to a bonding is itself often inferred, and some were measured on another shell, as Ga's and Ge's 3d. Of the shifts in the first two groups, O's 12 were 0.50 eV (32.1%) off. As a test of the frozen core, HSE06's shifts between gas molecules were set against all-electron ΔSCF in PySCF: O 1s was, on average over 15 shifts, 0.02 eV (1%) off. Each value is one atom's, in one small model, and atoms of one bonding differ by a few tenths of an eV in a glass. The core is frozen but for the hole."], "members": [{"member": "a vacancy of N (built at N131), 0.4 Å into the amorphous Si₄O₅N₂ from interface 1: O187, 0.1 Å from the defect's centre, with bonds to three Si", "note": "With the defect in charge +1, a neighbouring O has moved into the vacant site; O187 lies 2.5 Å from its own site in the clean stack; O187 has moved onto the site of N131.", "HSE06": 1.93, "r²SCAN": 1.87, "PBEsol": 1.77}, {"member": "a vacancy of N (built at N139), 1.6 Å into the amorphous Si₄O₅N₂ from interface 1: O197, 4.7 Å from the defect's centre, with bonds to three Si", "HSE06": 2.17, "r²SCAN": 2.06, "PBEsol": 1.84}], "agreement": {"margin": 0.1, "all methods": {"on_each_member's_sign": {"agree": 2, "disagree": 0}, "on_each_pair's_order": {"agree": 0, "disagree": 0, "too_close_to_tell": 1}}, "r²SCAN against HSE06": {"on_each_member's_sign": {"agree": 2, "disagree": 0}, "on_each_pair's_order": {"agree": 1, "disagree": 0}, "mean_difference": -0.085, "mean_absolute_difference_as_percent_of_the_mean_size": 4.1, "mean_absolute_difference_in_changes_between_members_as_percent_of_their_mean_size": 20.8}, "PBEsol against HSE06": {"on_each_member's_sign": {"agree": 2, "disagree": 0}, "on_each_pair's_order": {"agree": 0, "disagree": 0, "too_close_to_tell": 1}, "mean_difference": -0.245, "mean_absolute_difference_as_percent_of_the_mean_size": 12.0, "mean_absolute_difference_in_changes_between_members_as_percent_of_their_mean_size": 70.8}}}, {"quantity": "the change that the defect makes in an atom's O 1s binding energy, in eV, with the defect in charge 0", "methods_and_checks": ["XPS binding energies by ΔSCF in VASP 6.6.1, with plane waves to 420 eV and PAW potentials, in the screened hybrid HSE06, the meta-GGA r²SCAN and the GGA PBEsol, each self-consistent. A binding energy is the total energy with one core electron taken from one atom, less the ground state's, with the atoms held. The valence electrons relax about the hole. The hole is spherical and has no spin, and the other core electrons are frozen, so there are no multiplets, spin–orbit splittings, satellites or widths. The structures were relaxed beforehand in our DFT code's HSE06. The runs have the one k-point (¼, ¼, ¼). The electron leaves the cell, and the hole's periodic images are removed by this study's own solution of Komsa and Pasquarello's model, with the layers' calculated optical permittivities. That leaves a lone hole at its nearest interface, with the thick layer on each side going on for ever, and with any layer of under 8.5 Å between them as it is. No layer has free carriers. The defect has the lowest form that a search found near its site, from starts that were built by rule or proposed by learned potentials. It's named as it was built, and its bonds show what it became. Only a few of the added and near atoms have a hole. Most near ones were picked for a bond to an added atom or for the largest change of their potential in our DFT code, so they aren't typical. Each charge has the spin that a search for lower electronic states found in our DFT code, and keeps it with the hole. Of the charges that stayed at the defect, those given are up to three that HSE06 has lowest as the Fermi level crosses the gap of Si, with the one at its top, and the neutral one of a bare O vacancy. None under −4 was tried, and those over +4 only for some impurities and added protons. The defect's own images are removed by that model too, with static permittivities, and its cell is lined up with the clean stack at the far atoms. Each binding energy is calculated as a difference from the same line in a gas, and put on an absolute scale by the measured O 1s at 539.9 eV in H₂O (as given in Huang, J. Chem. Theory Comput., 20, 7990, 2024). A shift uses no measured value. The valence edge of Si is its bulk's, at the layer's middle in the clean stack, in each functional's own bands, and a crystal's includes spin–orbit coupling. Its distance from this cell's last filled level is our DFT code's, with r²SCAN's for PBEsol. A measurement from the Fermi level is higher by that level's height over the edge. Against measurements, this study's HSE06 values (r²SCAN's at metals) were off on average by 0.32 eV (28.4%) in 55 shifts of atoms at interfaces or defects (with the right sign in 50 of the 51 of 0.3 eV or more), 0.33 eV (12.1%) in 16 shifts between layers (with the right sign in 16 of the 16 of 0.3 eV or more) and 0.42 eV (42% of a typical shift of 1 eV) in 38 lines counted from another element's or from a metal's Fermi level. Our marks are 25% with nine right signs in ten for each of the first two groups, and 0.5 eV for the third. By those, the first misses. Without GeO₂'s values, whose miss led us to change Ge's PAW file, the first group was 0.29 eV (26.6%) off, and the first misses. 49 more measured values have no calculated one. A measured peak's assignment to a bonding is itself often inferred, and some were measured on another shell, as Ga's and Ge's 3d. Of the shifts in the first two groups, O's 12 were 0.50 eV (32.1%) off. As a test of the frozen core, HSE06's shifts between gas molecules were set against all-electron ΔSCF in PySCF: O 1s was, on average over 15 shifts, 0.02 eV (1%) off. Each value is one atom's, in one small model, and atoms of one bonding differ by a few tenths of an eV in a glass. The core is frozen but for the hole."], "members": [{"member": "a vacancy of N (built at N131), 0.4 Å into the amorphous Si₄O₅N₂ from interface 1: O187, 2.2 Å from the defect's centre, with bonds to two Si", "HSE06": -0.06, "r²SCAN": -0.06, "PBEsol": -0.06}, {"member": "a vacancy of N (built at N139), 1.6 Å into the amorphous Si₄O₅N₂ from interface 1: O197, 5.4 Å from the defect's centre, with bonds to two Si", "note": "With the defect in charge 0, the carrier's largest share is on Si114, to which the missing atom wasn't bonded.", "HSE06": -0.04, "r²SCAN": -0.05, "PBEsol": -0.05}], "agreement": {"margin": 0.1, "all methods": {"on_each_member's_sign": {"agree": 0, "disagree": 0, "too_close_to_tell": 2}, "on_each_pair's_order": {"agree": 0, "disagree": 0, "too_close_to_tell": 1}}, "r²SCAN against HSE06": {"on_each_member's_sign": {"agree": 0, "disagree": 0, "too_close_to_tell": 2}, "on_each_pair's_order": {"agree": 0, "disagree": 0, "too_close_to_tell": 1}, "mean_difference": -0.005, "mean_absolute_difference_as_percent_of_the_mean_size": null, "mean_absolute_difference_in_changes_between_members_as_percent_of_their_mean_size": null}, "PBEsol against HSE06": {"on_each_member's_sign": {"agree": 0, "disagree": 0, "too_close_to_tell": 2}, "on_each_pair's_order": {"agree": 0, "disagree": 0, "too_close_to_tell": 1}, "mean_difference": -0.005, "mean_absolute_difference_as_percent_of_the_mean_size": null, "mean_absolute_difference_in_changes_between_members_as_percent_of_their_mean_size": null}}}, {"quantity": "the change that the defect makes in an atom's Si 2p binding energy, in eV, with the defect in charge 0", "methods_and_checks": ["XPS binding energies by ΔSCF in VASP 6.6.1, with plane waves to 420 eV and PAW potentials, in the screened hybrid HSE06, the meta-GGA r²SCAN and the GGA PBEsol, each self-consistent. A binding energy is the total energy with one core electron taken from one atom, less the ground state's, with the atoms held. The valence electrons relax about the hole. The hole is spherical and has no spin, and the other core electrons are frozen, so there are no multiplets, spin–orbit splittings, satellites or widths. The structures were relaxed beforehand in our DFT code's HSE06. The runs have the one k-point (¼, ¼, ¼). The electron leaves the cell, and the hole's periodic images are removed by this study's own solution of Komsa and Pasquarello's model, with the layers' calculated optical permittivities. That leaves a lone hole at its nearest interface, with the thick layer on each side going on for ever, and with any layer of under 8.5 Å between them as it is. No layer has free carriers. The defect has the lowest form that a search found near its site, from starts that were built by rule or proposed by learned potentials. It's named as it was built, and its bonds show what it became. Only a few of the added and near atoms have a hole. Most near ones were picked for a bond to an added atom or for the largest change of their potential in our DFT code, so they aren't typical. Each charge has the spin that a search for lower electronic states found in our DFT code, and keeps it with the hole. Of the charges that stayed at the defect, those given are up to three that HSE06 has lowest as the Fermi level crosses the gap of Si, with the one at its top, and the neutral one of a bare O vacancy. None under −4 was tried, and those over +4 only for some impurities and added protons. The defect's own images are removed by that model too, with static permittivities, and its cell is lined up with the clean stack at the far atoms. Each binding energy is calculated as a difference from the same line in a gas, and put on an absolute scale by the measured Si 2p at 107.3 eV in SiH₄ (as given in Ozaki, arXiv:1607.05544, 2016). A shift uses no measured value. The valence edge of Si is its bulk's, at the layer's middle in the clean stack, in each functional's own bands, and a crystal's includes spin–orbit coupling. Its distance from this cell's last filled level is our DFT code's, with r²SCAN's for PBEsol. A measurement from the Fermi level is higher by that level's height over the edge. Against measurements, this study's HSE06 values (r²SCAN's at metals) were off on average by 0.32 eV (28.4%) in 55 shifts of atoms at interfaces or defects (with the right sign in 50 of the 51 of 0.3 eV or more), 0.33 eV (12.1%) in 16 shifts between layers (with the right sign in 16 of the 16 of 0.3 eV or more) and 0.42 eV (42% of a typical shift of 1 eV) in 38 lines counted from another element's or from a metal's Fermi level. Our marks are 25% with nine right signs in ten for each of the first two groups, and 0.5 eV for the third. By those, the first misses. Without GeO₂'s values, whose miss led us to change Ge's PAW file, the first group was 0.29 eV (26.6%) off, and the first misses. 49 more measured values have no calculated one. A measured peak's assignment to a bonding is itself often inferred, and some were measured on another shell, as Ga's and Ge's 3d. Of the shifts in the first two groups, Si's 36 were 0.20 eV (10.8%) off. As a test of the frozen core, HSE06's shifts between gas molecules were set against all-electron ΔSCF in PySCF: Si 2p was, on average over 5 shifts, 0.26 eV (12%) too large. Each value is one atom's, in one small model, and atoms of one bonding differ by a few tenths of an eV in a glass. The core is frozen but for the hole."], "members": [{"member": "a vacancy of N (built at N131), 0.4 Å into the amorphous Si₄O₅N₂ from interface 1: Si165, 1.5 Å from the defect's centre, with bonds to two O, one N and one Si", "HSE06": -0.48, "r²SCAN": -0.53, "PBEsol": -0.46}, {"member": "a vacancy of N (built at N131), 0.4 Å into the amorphous Si₄O₅N₂ from interface 1: Si178, 1.4 Å from the defect's centre, with bonds to two N, one O and one Si", "HSE06": -0.25, "r²SCAN": -0.3, "PBEsol": -0.25}, {"member": "a vacancy of N (built at N139), 1.6 Å into the amorphous Si₄O₅N₂ from interface 1: Si118, 1.6 Å from the defect's centre, with bonds to two N and two Si", "note": "With the defect in charge 0, the carrier's largest share is on Si114, to which the missing atom wasn't bonded.", "HSE06": -0.24, "r²SCAN": -0.3, "PBEsol": -0.24}], "agreement": {"margin": 0.1, "all methods": {"on_each_member's_sign": {"agree": 3, "disagree": 0}, "on_each_pair's_order": {"agree": 2, "disagree": 0, "too_close_to_tell": 1}}, "r²SCAN against HSE06": {"on_each_member's_sign": {"agree": 3, "disagree": 0}, "on_each_pair's_order": {"agree": 2, "disagree": 0, "too_close_to_tell": 1}, "mean_difference": -0.0533, "mean_absolute_difference_as_percent_of_the_mean_size": 16.5, "mean_absolute_difference_in_changes_between_members_as_percent_of_their_mean_size": 4.2}, "PBEsol against HSE06": {"on_each_member's_sign": {"agree": 3, "disagree": 0}, "on_each_pair's_order": {"agree": 2, "disagree": 0, "too_close_to_tell": 1}, "mean_difference": 0.00667, "mean_absolute_difference_as_percent_of_the_mean_size": 2.1, "mean_absolute_difference_in_changes_between_members_as_percent_of_their_mean_size": 8.3}}}, {"quantity": "the change that the defect makes in an atom's Si 2p binding energy, in eV, with the defect in charge +1", "methods_and_checks": ["XPS binding energies by ΔSCF in VASP 6.6.1, with plane waves to 420 eV and PAW potentials, in the screened hybrid HSE06, the meta-GGA r²SCAN and the GGA PBEsol, each self-consistent. A binding energy is the total energy with one core electron taken from one atom, less the ground state's, with the atoms held. The valence electrons relax about the hole. The hole is spherical and has no spin, and the other core electrons are frozen, so there are no multiplets, spin–orbit splittings, satellites or widths. The structures were relaxed beforehand in our DFT code's HSE06. The runs have the one k-point (¼, ¼, ¼). The electron leaves the cell, and the hole's periodic images are removed by this study's own solution of Komsa and Pasquarello's model, with the layers' calculated optical permittivities. That leaves a lone hole at its nearest interface, with the thick layer on each side going on for ever, and with any layer of under 8.5 Å between them as it is. No layer has free carriers. The defect has the lowest form that a search found near its site, from starts that were built by rule or proposed by learned potentials. It's named as it was built, and its bonds show what it became. Only a few of the added and near atoms have a hole. Most near ones were picked for a bond to an added atom or for the largest change of their potential in our DFT code, so they aren't typical. Each charge has the spin that a search for lower electronic states found in our DFT code, and keeps it with the hole. Of the charges that stayed at the defect, those given are up to three that HSE06 has lowest as the Fermi level crosses the gap of Si, with the one at its top, and the neutral one of a bare O vacancy. None under −4 was tried, and those over +4 only for some impurities and added protons. The defect's own images are removed by that model too, with static permittivities, and its cell is lined up with the clean stack at the far atoms. Each binding energy is calculated as a difference from the same line in a gas, and put on an absolute scale by the measured Si 2p at 107.3 eV in SiH₄ (as given in Ozaki, arXiv:1607.05544, 2016). A shift uses no measured value. The valence edge of Si is its bulk's, at the layer's middle in the clean stack, in each functional's own bands, and a crystal's includes spin–orbit coupling. Its distance from this cell's last filled level is our DFT code's, with r²SCAN's for PBEsol. A measurement from the Fermi level is higher by that level's height over the edge. Against measurements, this study's HSE06 values (r²SCAN's at metals) were off on average by 0.32 eV (28.4%) in 55 shifts of atoms at interfaces or defects (with the right sign in 50 of the 51 of 0.3 eV or more), 0.33 eV (12.1%) in 16 shifts between layers (with the right sign in 16 of the 16 of 0.3 eV or more) and 0.42 eV (42% of a typical shift of 1 eV) in 38 lines counted from another element's or from a metal's Fermi level. Our marks are 25% with nine right signs in ten for each of the first two groups, and 0.5 eV for the third. By those, the first misses. Without GeO₂'s values, whose miss led us to change Ge's PAW file, the first group was 0.29 eV (26.6%) off, and the first misses. 49 more measured values have no calculated one. A measured peak's assignment to a bonding is itself often inferred, and some were measured on another shell, as Ga's and Ge's 3d. Of the shifts in the first two groups, Si's 36 were 0.20 eV (10.8%) off. As a test of the frozen core, HSE06's shifts between gas molecules were set against all-electron ΔSCF in PySCF: Si 2p was, on average over 5 shifts, 0.26 eV (12%) too large. Each value is one atom's, in one small model, and atoms of one bonding differ by a few tenths of an eV in a glass. The core is frozen but for the hole."], "members": [{"member": "a vacancy of N (built at N131), 0.4 Å into the amorphous Si₄O₅N₂ from interface 1: Si165, 1.8 Å from the defect's centre, with bonds to two O, one N and one Si", "note": "With the defect in charge +1, a neighbouring O has moved into the vacant site; O187 lies 2.5 Å from its own site in the clean stack; O187 has moved onto the site of N131.", "HSE06": 0.61, "r²SCAN": 0.49, "PBEsol": 0.45}, {"member": "a vacancy of N (built at N131), 0.4 Å into the amorphous Si₄O₅N₂ from interface 1: Si178, 1.6 Å from the defect's centre, with bonds to two N and two O", "note": "With the defect in charge +1, a neighbouring O has moved into the vacant site; O187 lies 2.5 Å from its own site in the clean stack; O187 has moved onto the site of N131.", "HSE06": 1.46, "r²SCAN": 1.42, "PBEsol": 1.3}, {"member": "a vacancy of N (built at N139), 1.6 Å into the amorphous Si₄O₅N₂ from interface 1: Si118, 1.5 Å from the defect's centre, with bonds to two N and two Si", "HSE06": 0.04, "r²SCAN": -0.02, "PBEsol": -0.01}], "agreement": {"margin": 0.1, "all methods": {"on_each_member's_sign": {"agree": 2, "disagree": 0, "too_close_to_tell": 1}, "on_each_pair's_order": {"agree": 3, "disagree": 0}}, "r²SCAN against HSE06": {"on_each_member's_sign": {"agree": 2, "disagree": 0, "too_close_to_tell": 1}, "on_each_pair's_order": {"agree": 3, "disagree": 0}, "mean_difference": -0.0733, "mean_absolute_difference_as_percent_of_the_mean_size": 10.4, "mean_absolute_difference_in_changes_between_members_as_percent_of_their_mean_size": 5.6}, "PBEsol against HSE06": {"on_each_member's_sign": {"agree": 2, "disagree": 0, "too_close_to_tell": 1}, "on_each_pair's_order": {"agree": 3, "disagree": 0}, "mean_difference": -0.123, "mean_absolute_difference_as_percent_of_the_mean_size": 17.5, "mean_absolute_difference_in_changes_between_members_as_percent_of_their_mean_size": 7.7}}}]}